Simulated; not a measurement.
{"formula": "PtAg14Au", "space_group": "Amm2", "property": "plasma frequency and Fermi velocity", "method": {"name": "r²SCAN", "program": "The DFT code and BoltzTraP2 26.3.1", "known_error": "In our tests on 28 metals, its plasma frequencies missed the measured ones by 13% in the median and were mostly too high, most of all in the magnets Fe and FeSn, at 1.7 and 2.6 times the measured."}, "notes": ["BoltzTraP2 interpolated the bands from 6886 irreducible k-points. The sums over the Fermi surface are at 300 K, without spin–orbit coupling. The plasma frequency is Drude's, unscreened. All electrons are taken to have one mean free path λ, which isn't calculated. Correlations that make electrons heavier are left out."], "values": {"plasma_frequency_eV": 6.71, "rms_fermi_velocity_1e5_m_per_s": 10.5, "resistivity_times_mean_free_path_1e-16_ohm_m2": 12.2, "lowest_plasma_frequency_eV": 6.32, "highest_plasma_frequency_eV": 7.39, "resistivity_times_mean_free_path_along_best_axis_1e-16_ohm_m2": 10.7, "resistivity_times_mean_free_path_along_worst_axis_1e-16_ohm_m2": 13.2}, "structure": {"cell": {"a": 9.476, "b": 5.769, "c": 10.021}, "sites": [["Pt", "2a", 0, 0, 0], ["Ag", "2b", 0.5, 0, 0.1675], ["Ag", "2b", 0.5, 0, 0.6674], ["Ag", "4c", 0.2491, 0, 0.8347], ["Ag", "4c", 0.2516, 0, 0.3339], ["Ag", "4d", 0, 0.2496, 0.2505], ["Ag", "4e", 0.5, 0.2501, 0.4177], ["Ag", "8f", 0.2483, 0.2486, 0.0838], ["Au", "2a", 0, 0, 0.4996]], "relaxed_in": "r²SCAN", "starting_structure": "a calculated one from the Alexandria database"}, "ground_state": {"method": "r²SCAN", "program": "dft", "energy_above_hull_meV_per_atom": 10, "magnetic_order": "none"}, "notes_on_the_results": {"notes": ["The plasma frequency is 7.39 eV along a, 6.37 along b and 6.32 along c, with a root mean square of 6.71. On their own k-mesh, these sums have 0.27 states per eV and atom at the Fermi level.", "The resistivity times λ is 10.7 × 10⁻¹⁶ Ω m² along a, 13.1 along b and 13.2 along c, with a harmonic mean of 12.2."]}, "run_times": {"this_property": ["r²SCAN single point with band energies, 28 runs (16 atoms, 180 k-points): from 47 s (bands at 63 k-points) to 3.6 min (bands at 529 k-points) on 16 vCPUs, summing to 66 min.", "BoltzTraP2, band interpolation and Boltzmann transport, 5 runs (16 atoms, 7 bands): from 12 s (63 irreducible k-points) to 47 s (2,496 irreducible k-points) on 4 vCPUs (AMD EPYC), summing to 99 s.", "BoltzTraP2, band interpolation and Boltzmann transport (16 atoms, 7 bands, 6,886 irreducible k-points): 2.6 min on 32 vCPUs (AMD EPYC).", "Together these used 19 vCPU-hours."]}}